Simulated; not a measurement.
{"formula": "W2FeB2", "space_group": "P4/mbm", "property": "orbital make-up of the electronic states", "method": {"name": "r²SCAN, with Löwdin's projections of the states", "program": "our DFT code", "known_error": "In our tests on 61 crystals, our DFT code and VASP agreed within 0.05 eV on a centre and 1 point on a share nine times in ten, but another choice of orbitals often changes a share by 10 to 60% of itself, and typically moves a centre by 0.1 eV, or by 0.3 for an early metal's d and 0.7 for a metal's p."}, "notes": ["Our DFT code projects the states on free atoms' orbitals, made orthogonal by Löwdin's method, and our own script averages over energy, so counts and shares are approximate.", "A shell's centre is the mean energy of the middle 80% of its filled states, over all its element's atoms, and its marks are the means around their 10% and 90% points. Its count includes its share of the bonds, so a formally empty shell has one too.", "Energies are from the Fermi level, and states are counted down to −12 eV, or −17 for W 5d and B 2p. A shell may have gaps between its marks, so its centre is a mean and needn't be a level. Weight in a distant band can pull a mark far out, and the centre too.", "Densities of states are of both spins, and are converged to about 5%, except beside narrow peaks and in dips. Those at the Fermi level are averaged over about 0.1 eV, so beside a steep edge they take in its tail.", "The rest of the states lies in shells that aren't named, such as most elements' outer s, or in no orbital, as between the atoms. Most metals' empty p shells aren't projected on, so their neighbours' counts and shares take in part of that weight.", "These states are calculated without spin–orbit coupling, which would split W 5d.", "The remaining notes are on the crystal's structure and ground state.", "r²SCAN can give a metal moments that are too large, or that the real one lacks, and can choose the wrong order."], "values": {"filled_shells": {"W 5d": {"electrons_per_atom": 5.0, "centre_eV": -4.14, "lower_mark_eV": -8.1, "upper_mark_eV": -1.1}, "Fe 3d": {"electrons_per_atom": 6.6, "centre_eV": -3.37, "lower_mark_eV": -5.6, "upper_mark_eV": -1.3}, "B 2p": {"electrons_per_atom": 2.6, "centre_eV": -5.45, "lower_mark_eV": -9.2, "upper_mark_eV": -2.6}}, "states_at_the_fermi_level_per_eV_per_atom": 0.35, "mean_states_per_eV_per_atom_in_ranges_from_the_fermi_level": {"−1.5 to 0 eV": 0.32, "−0.3 to 0 eV": 0.33, "0 to 0.3 eV": 0.37, "0 to 1.5 eV": 0.59}, "shares_at_the_fermi_level_percent": {"W 5d": 57, "Fe 3d": 30, "B 2p": 9, "the rest": 4}, "states_at_the_fermi_level_per_eV_per_atom_of_its_element": {"W 5d": 0.5, "Fe 3d": 0.54, "B 2p": 0.08}}, "structure": {"cell": {"a": 5.787, "c": 3.141}, "sites": [["W", "4g", 0.178, 0.678, 0], ["Fe", "2b", 0, 0, 0.5], ["B", "4h", 0.3883, 0.8883, 0.5]], "relaxed_in": "r²SCAN", "starting_structure": "a calculated one from the Materials Project"}, "ground_state": {"method": "r²SCAN", "program": "our DFT code", "energy_above_hull_meV_per_atom": 0, "magnetic_order": "antiferromagnetic"}, "notes_on_the_results": {"notes": ["Within 1.5 eV of the Fermi level the density of states, per eV and atom and averaged over about 0.1 eV, is highest (0.83) at +0.90 eV. Within 1.5 eV of the Fermi level it is lowest (0.20) at −0.50 eV."]}, "run_times": {"this_property": ["Our DFT code, r²SCAN single point with density of states (20 atoms, 6×6×6 k-mesh, 1,584-point k-mesh for the density of states, spin-polarised): 22 s on 16 vCPUs (AMD EPYC)."]}}